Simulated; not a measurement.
{"material": "amorphous Ta₀.₇La₀.₃O₂.₂ on monolayer WSe₂", "family": "amorphous insulators on monolayer channels", "design": {"channel": "WSe2", "host": "Ta", "guest": "La", "share": 0.3, "nitrogen": 0}, "what": "one periodic stack of amorphous Ta₀.₇La₀.₃O₂.₂ and monolayer WSe₂, with two interfaces", "formula": "La11Ta25W12H8O83Se24", "method": "A stack is periodic, with one perfect trigonal prismatic sheet of 12 formula units between the two faces of a film of the insulator. The film was melted and quenched alone by the learned potential PET-MAD, with every mass set to 25 u, and four hydrogens on each face, which extra anions balance (two H₂O in an oxide). Restraints kept it within 21 Å, the anions apart, and each hydrogen on an anion near its face. That potential, with D3's dispersion, laid the sheet on the film and set the stack's height. Then r²SCAN+rVV10 relaxed its atoms for up to about eight steps at Γ, and r²SCAN at one other k-point lined up the sheet and the film's middle by the potentials at their atoms. The insulator's edges are medians over 6 cells of the glass alone, which PET-MAD quenched and r²SCAN relaxed. They are from PBE0 with 1/ε∞ of exact exchange, in one snapshot of PET-MAD's zero-point and 300 K vibrations. The sheet is cut from the 2H crystal, as r²SCAN+rVV10 relaxes that. Its edges are the free sheet's in HSE06, each moved as spin–orbit coupling moves r²SCAN's. The code is our DFT code, but for the crystal, the spin–orbit shifts and the glass's ε∞, which are VASP's.", "check_against_measurements": {"summary": "This method failed its check, against 20 barriers for holes by photoemission on MoS₂ and WS₂ of one or more layers. A change of insulator was 1.31 eV off (root mean square), where 0.5 was allowed and predicting no change gives 1.28. The values were 1.0 eV off, and the worst, one each of TiO₂ and ZnO, 2.5 eV. Three changes of channel on silica were 0.95 eV off, against 0.57. Six conduction edges by internal photoemission were from 0.4 eV too low to 1.4 eV too high. These figures are from before hydrogen was tethered to the anions in the melt. The channel's gap, which the barrier for electrons subtracts, is unchecked, as are the density, the permittivity and the bonds.", "properties": {}}, "caveats": ["The barriers rest on the dipoles of the film's faces, which the potential and the assumed amount of hydrogen set, and the standard errors leave that out. The potential feels no long-range field, and nothing keeps a film unpolarised. So a stack's barriers are for the film's middle, between faces whose own can differ by 2 eV. An insulator that is grown on a sheet may meet it quite differently, and its screening of the sheet's gap isn't included.", "A stack has a gap if r²SCAN gives it over 0.3 eV at its one k-point. The others are averaged in, and the mean is unsound if they are the majority.", "By our own rule, a cell is partly crystallised if its cations' strongest Bragg peak is over half a perfect crystal's. Glassy ones have 0.15 to 0.4 of it, and some lie between.", "The hybrid's gaps of these glasses can miss those of real films by about 2 eV either way. Silica's is 9.9 eV against a measured 8.9 (Afanas'ev and Stesmans, 2000).", "The quick quench leaves defects in some films, such as molecules of water, or silicon with under four anions."], "this_stack": {"electron_barrier_ev": 1.517, "hole_barrier_ev": 2.45, "r2scan_gap_at_one_k_point_ev": 2.31}, "mean_of_all_stacks": {"electron_barrier_ev": 1.087, "hole_barrier_ev": 2.877, "percent_with_a_gap": 100.0}, "partly_crystallised": false, "strongest_bragg_peak_of_the_cations": 0.229, "closest_pair_across_without_hydrogen": {"atoms": "Se–O", "angstrom": 3.06}, "hydrogens_on_no_anion": 0, "oxygens_with_two_or_more_hydrogens": 1, "quench_ps": 14.7, "structure_from_learned_potential": {"lattice_angstrom": [[11.424, 0.0, 0.0], [-5.712, 9.894, 0.0], [0.0, 0.0, 25.904]], "sites_fractional": [["W", 0.1621, 0.6694, 0.0654], ["Se", 0.8287, 0.3369, 0.0007], ["Se", 0.8284, 0.3369, 0.1289], ["W", 0.3285, 0.0033, 0.0651], ["Se", 0.9952, 0.6697, 0.0015], ["Se", 0.995, 0.6699, 0.1294], ["W", 0.1614, 0.1711, 0.0659], ["Se", 0.8282, 0.8361, 0.0007], ["Se", 0.8276, 0.836, 0.129], ["W", 0.3282, 0.5032, 0.0654], ["Se", 0.9954, 0.1705, 0.0011], ["Se", 0.9938, 0.1701, 0.1293], ["W", 0.4944, 0.835, 0.065], ["Se", 0.1625, 0.5036, 0.0008], ["Se", 0.1617, 0.5033, 0.1297], ["W", 0.4953, 0.3374, 0.0652], ["Se", 0.1611, 0.0052, 0.002], ["Se", 0.1616, 0.0031, 0.1293], ["W", 0.6612, 0.6692, 0.0649], ["Se", 0.3277, 0.3364, 0.0015], ["Se", 0.329, 0.3372, 0.1299], ["W", 0.8286, 0.0029, 0.0648], ["Se", 0.4946, 0.6688, 0.0007], ["Se", 0.4951, 0.6695, 0.1295], ["W", 0.6618, 0.1704, 0.0647], ["Se", 0.3288, 0.8366, 0.0013], ["Se", 0.3284, 0.8367, 0.1293], ["W", 0.8279, 0.5032, 0.0651], ["Se", 0.4948, 0.1703, 0.0009], ["Se", 0.4949, 0.17, 0.1289], ["W", 0.9942, 0.8364, 0.0654], ["Se", 0.6615, 0.5028, 0.0007], ["Se", 0.6616, 0.5034, 0.1295], ["W", 0.9955, 0.3375, 0.065], ["Se", 0.6615, 0.003, 0.0008], ["Se", 0.661, 0.002, 0.1282], ["O", 0.4427, 0.0571, 0.6031], ["O", 0.2919, 0.2292, 0.4826], ["O", 0.9114, 0.7237, 0.872], ["La", 0.6682, 0.1445, 0.3305], ["O", 0.7691, 0.7976, 0.5961], ["O", 0.9492, 0.3615, 0.5241], ["O", 0.1072, 0.6088, 0.4836], ["O", 0.6171, 0.9415, 0.4539], ["Ta", 0.0023, 0.2358, 0.3412], ["Ta", 0.1738, 0.5779, 0.7627], ["O", 0.5406, 0.8936, 0.7762], ["O", 0.9298, 0.5788, 0.3727], ["O", 0.6598, 0.8367, 0.6854], ["O", 0.2172, 0.4411, 0.4385], ["O", 0.4421, 0.2002, 0.7681], ["O", 0.6798, 0.1584, 0.2345], ["O", 0.5381, 0.3699, 0.4201], ["Ta", 0.8831, 0.0334, 0.8097], ["O", 0.9842, 0.9911, 0.2381], ["O", 0.7937, 0.1262, 0.8169], ["La", 0.2447, 0.6186, 0.6339], ["O", 0.7445, 0.7932, 0.484], ["Ta", 0.4802, 0.8965, 0.7045], ["O", 0.5958, 0.0867, 0.6936], ["O", 0.3552, 0.6869, 0.7272], ["O", 0.3706, 0.7435, 0.4714], ["Ta", 0.9278, 0.5189, 0.5047], ["O", 0.9493, 0.9889, 0.8702], ["La", 0.6628, 0.2206, 0.7805], ["O", 0.2335, 0.2032, 0.7046], ["O", 0.7932, 0.3775, 0.4561], ["O", 0.0799, 0.6405, 0.2719], ["O", 0.4698, 0.5823, 0.6161], ["O", 0.3127, 0.6135, 0.8187], ["O", 0.8959, 0.2145, 0.2857], ["Ta", 0.2785, 0.0849, 0.3368], ["O", 0.843, 0.6579, 0.7556], ["La", 0.7972, 0.1551, 0.4772], ["O", 0.143, 0.2358, 0.5772], ["O", 0.2567, 0.4345, 0.6819], ["La", 0.382, 0.4533, 0.3715], ["O", 0.6654, 0.3429, 0.702], ["La", 0.9743, 0.9928, 0.5999], ["O", 0.4975, 0.6282, 0.312], ["O", 0.0352, 0.0874, 0.343], ["Ta", 0.9205, 0.9163, 0.3053], ["O", 0.3624, 0.3716, 0.7964], ["O", 0.4674, 0.2992, 0.6346], ["O", 0.0275, 0.1287, 0.7663], ["O", 0.534, 0.3078, 0.5269], ["O", 0.2291, 0.7824, 0.5771], ["O", 0.6964, 0.6035, 0.6735], ["O", 0.2011, 0.4773, 0.5571], ["Ta", 0.0153, 0.2976, 0.5834], ["O", 0.082, 0.3907, 0.7587], ["O", 0.9926, 0.1908, 0.6575], ["Ta", 0.118, 0.2744, 0.7095], ["O", 0.5742, 0.7315, 0.8614], ["O", 0.1758, 0.9805, 0.6257], ["O", 0.9361, 0.8791, 0.6886], ["Ta", 0.0715, 0.9165, 0.8622], ["O", 0.7459, 0.8853, 0.2867], ["La", 0.3765, 0.377, 0.5632], ["O", 0.5619, 0.1443, 0.4346], ["Ta", 0.4612, 0.2169, 0.4682], ["Ta", 0.3894, 0.2484, 0.8312], ["O", 0.7771, 0.8659, 0.7804], ["O", 0.0747, 0.621, 0.8107], ["O", 0.8546, 0.6193, 0.467], ["Ta", 0.5594, 0.7694, 0.4811], ["Ta", 0.5996, 0.7632, 0.6145], ["Ta", 0.0479, 0.7199, 0.3299], ["O", 0.4315, 0.5738, 0.5039], ["O", 0.4258, 0.0655, 0.3284], ["O", 0.5408, 0.6948, 0.4095], ["La", 0.1747, 0.982, 0.7163], ["O", 0.8702, 0.1268, 0.5648], ["Ta", 0.574, 0.2153, 0.6429], ["Ta", 0.908, 0.62, 0.8147], ["O", 0.3287, 0.2578, 0.3205], ["O", 0.7246, 0.3057, 0.6054], ["O", 0.2029, 0.7904, 0.368], ["Ta", 0.765, 0.7564, 0.7145], ["O", 0.176, 0.8628, 0.9027], ["O", 0.9113, 0.5741, 0.5686], ["O", 0.4631, 0.8234, 0.6379], ["O", 0.3451, 0.0226, 0.4995], ["O", 0.8048, 0.8641, 0.3762], ["O", 0.7147, 0.6096, 0.3879], ["O", 0.107, 0.9647, 0.5316], ["O", 0.544, 0.9024, 0.347], ["Ta", 0.8326, 0.7592, 0.4317], ["O", 0.0206, 0.881, 0.4276], ["O", 0.1205, 0.9282, 0.309], ["Ta", 0.2498, 0.5576, 0.4896], ["O", 0.2729, 0.0784, 0.4097], ["La", 0.8645, 0.5113, 0.6545], ["O", 0.3273, 0.9051, 0.7106], ["O", 0.0034, 0.1008, 0.4685], ["Ta", 0.7381, 0.4564, 0.4007], ["O", 0.5747, 0.8296, 0.5509], ["O", 0.0127, 0.4242, 0.6307], ["La", 0.4706, 0.4127, 0.7113], ["Ta", 0.4908, 0.7136, 0.7959], ["La", 0.395, 0.9163, 0.4172], ["O", 0.4732, 0.3692, 0.8902], ["O", 0.1642, 0.3906, 0.3383], ["O", 0.8696, 0.2093, 0.3907], ["O", 0.7882, 0.4406, 0.8206], ["O", 0.0971, 0.6164, 0.7054], ["O", 0.0717, 0.864, 0.7964], ["O", 0.2224, 0.0973, 0.8523], ["Ta", 0.6134, 0.7872, 0.3432], ["Ta", 0.2719, 0.9559, 0.5702], ["O", 0.701, 0.3541, 0.3433], ["O", 0.5664, 0.6321, 0.7564], ["Ta", 0.1299, 0.0524, 0.4679], ["O", 0.5318, 0.1962, 0.8565], ["O", 0.8911, 0.7398, 0.307], ["H", 0.7752, 0.1819, 0.236], ["H", 0.6383, 0.0941, 0.2066], ["H", 0.9363, 0.025, 0.2182], ["H", 0.0104, 0.5836, 0.2479], ["H", 0.4623, 0.4474, 0.8926], ["H", 0.6643, 0.7478, 0.8673], ["H", 0.1384, 0.7746, 0.9182], ["H", 0.5757, 0.2394, 0.8884]]}, "structure_after_r2scan": {"lattice_angstrom": [[11.424, 0.0, 0.0], [-5.712, 9.894, 0.0], [0.0, 0.0, 25.904]], "sites_fractional": [["W", 0.1184, 0.6421, 0.0638], ["Se", 0.7855, 0.3099, 0.9981], ["Se", 0.7848, 0.3102, 0.1265], ["W", 0.2855, 0.9759, 0.0631], ["Se", 0.9534, 0.6435, 0.9988], ["Se", 0.9515, 0.6424, 0.1281], ["W", 0.1184, 0.143, 0.0638], ["Se", 0.7853, 0.8088, 0.9986], ["Se", 0.7852, 0.8092, 0.1277], ["W", 0.2853, 0.4755, 0.0637], ["Se", 0.9524, 0.1428, 0.9986], ["Se", 0.951, 0.1428, 0.1276], ["W", 0.4514, 0.8074, 0.0634], ["Se", 0.1192, 0.4763, 0.999], ["Se", 0.1178, 0.475, 0.1281], ["W", 0.4519, 0.3091, 0.0631], ["Se", 0.1181, 0.9773, 0.9994], ["Se", 0.1193, 0.9757, 0.128], ["W", 0.6184, 0.6424, 0.0632], ["Se", 0.2845, 0.3088, 0.999], ["Se", 0.2858, 0.309, 0.1282], ["W", 0.7857, 0.9758, 0.0628], ["Se", 0.4512, 0.6412, 0.9987], ["Se", 0.4521, 0.6419, 0.1282], ["W", 0.6182, 0.1428, 0.0624], ["Se", 0.2858, 0.8077, 0.9997], ["Se", 0.2855, 0.8094, 0.1281], ["W", 0.7857, 0.477, 0.0628], ["Se", 0.4512, 0.1426, 0.9981], ["Se", 0.4523, 0.1425, 0.1274], ["W", 0.952, 0.8092, 0.0635], ["Se", 0.6186, 0.4761, 0.9986], ["Se", 0.6188, 0.4759, 0.1276], ["W", 0.9517, 0.3093, 0.0629], ["Se", 0.618, 0.9747, 0.9984], ["Se", 0.6182, 0.9753, 0.1264], ["O", 0.4621, 0.0715, 0.6064], ["O", 0.3085, 0.2361, 0.4829], ["O", 0.934, 0.7284, 0.8696], ["La", 0.6835, 0.1484, 0.3311], ["O", 0.7849, 0.8262, 0.5962], ["O", 0.9695, 0.3722, 0.5221], ["O", 0.1232, 0.6185, 0.4818], ["O", 0.6192, 0.9393, 0.4691], ["Ta", 0.0193, 0.2489, 0.3451], ["Ta", 0.1849, 0.5667, 0.7542], ["O", 0.5539, 0.9079, 0.7774], ["O", 0.9502, 0.5874, 0.3702], ["O", 0.6818, 0.8593, 0.6919], ["O", 0.1997, 0.4208, 0.4362], ["O", 0.4537, 0.215, 0.7622], ["O", 0.6777, 0.1468, 0.2341], ["O", 0.5573, 0.3769, 0.4199], ["Ta", 0.8935, 0.0446, 0.817], ["O", 0.9876, 0.0036, 0.2386], ["O", 0.8014, 0.1334, 0.8251], ["La", 0.2729, 0.6357, 0.6303], ["O", 0.7534, 0.7897, 0.4866], ["Ta", 0.504, 0.9119, 0.7049], ["O", 0.6194, 0.1052, 0.6958], ["O", 0.3806, 0.7072, 0.7261], ["O", 0.3794, 0.7272, 0.4641], ["Ta", 0.9438, 0.5279, 0.5032], ["O", 0.9692, 0.9988, 0.8739], ["La", 0.6808, 0.2342, 0.7813], ["O", 0.2335, 0.2215, 0.7], ["O", 0.8079, 0.385, 0.4561], ["O", 0.1029, 0.6597, 0.2699], ["O", 0.459, 0.5681, 0.6272], ["O", 0.3119, 0.605, 0.8134], ["O", 0.9089, 0.2217, 0.2907], ["Ta", 0.2943, 0.0858, 0.3393], ["O", 0.8483, 0.655, 0.7496], ["La", 0.807, 0.1601, 0.479], ["O", 0.1612, 0.2476, 0.5822], ["O", 0.2469, 0.4609, 0.7024], ["La", 0.3932, 0.4596, 0.3733], ["O", 0.6966, 0.364, 0.702], ["La", 0.9934, 0.0078, 0.6046], ["O", 0.5041, 0.636, 0.3147], ["O", 0.0481, 0.0981, 0.3459], ["Ta", 0.9358, 0.9306, 0.3066], ["O", 0.356, 0.3737, 0.7912], ["O", 0.4878, 0.315, 0.6368], ["O", 0.0312, 0.1369, 0.7697], ["O", 0.5513, 0.3173, 0.5263], ["O", 0.2517, 0.7963, 0.5781], ["O", 0.692, 0.644, 0.6693], ["O", 0.2177, 0.4829, 0.5559], ["Ta", 0.0324, 0.3086, 0.5824], ["O", 0.0464, 0.381, 0.7588], ["O", 0.9943, 0.2041, 0.6585], ["Ta", 0.1063, 0.2754, 0.7145], ["O", 0.5629, 0.7429, 0.8639], ["O", 0.1931, 0.989, 0.6301], ["O", 0.9525, 0.8985, 0.6939], ["Ta", 0.0818, 0.9176, 0.8588], ["O", 0.7561, 0.8929, 0.2893], ["La", 0.3937, 0.386, 0.5615], ["O", 0.5761, 0.1473, 0.4348], ["Ta", 0.4775, 0.2245, 0.4678], ["Ta", 0.3936, 0.2571, 0.8255], ["O", 0.7927, 0.8764, 0.7869], ["O", 0.0875, 0.6243, 0.8011], ["O", 0.8701, 0.6262, 0.4648], ["Ta", 0.5664, 0.7603, 0.4848], ["Ta", 0.6165, 0.7515, 0.6258], ["Ta", 0.0638, 0.732, 0.3283], ["O", 0.4296, 0.5515, 0.4946], ["O", 0.4437, 0.0718, 0.3279], ["O", 0.5693, 0.7006, 0.4115], ["La", 0.209, 0.0096, 0.7205], ["O", 0.8878, 0.1382, 0.5642], ["Ta", 0.5971, 0.233, 0.6457], ["Ta", 0.9276, 0.6289, 0.8095], ["O", 0.3425, 0.26, 0.3267], ["O", 0.7433, 0.3163, 0.6053], ["O", 0.2199, 0.8173, 0.3668], ["Ta", 0.7856, 0.7774, 0.7216], ["O", 0.2029, 0.8874, 0.8991], ["O", 0.9268, 0.5838, 0.5671], ["O", 0.495, 0.8348, 0.6385], ["O", 0.3656, 0.033, 0.5031], ["O", 0.8217, 0.8759, 0.3777], ["O", 0.7344, 0.6177, 0.3855], ["O", 0.1276, 0.9783, 0.5354], ["O", 0.5619, 0.9116, 0.3556], ["Ta", 0.8427, 0.7657, 0.4319], ["O", 0.0325, 0.8871, 0.4308], ["O", 0.1343, 0.9433, 0.3067], ["Ta", 0.2509, 0.5462, 0.4856], ["O", 0.2899, 0.0799, 0.4127], ["La", 0.8929, 0.5228, 0.6538], ["O", 0.351, 0.9229, 0.708], ["O", 0.0192, 0.1072, 0.4709], ["Ta", 0.7564, 0.4651, 0.3997], ["O", 0.5555, 0.7675, 0.5566], ["O", 0.0331, 0.4384, 0.628], ["La", 0.4671, 0.4326, 0.708], ["Ta", 0.4931, 0.7219, 0.7954], ["La", 0.4049, 0.9189, 0.4225], ["O", 0.4599, 0.3765, 0.8859], ["O", 0.1819, 0.4023, 0.3355], ["O", 0.8819, 0.2167, 0.3939], ["O", 0.808, 0.4509, 0.8192], ["O", 0.1206, 0.6281, 0.6992], ["O", 0.0752, 0.8601, 0.7921], ["O", 0.2284, 0.0968, 0.8381], ["Ta", 0.627, 0.7939, 0.3455], ["Ta", 0.292, 0.9698, 0.5738], ["O", 0.7207, 0.3604, 0.343], ["O", 0.5809, 0.6439, 0.7618], ["Ta", 0.1443, 0.0574, 0.4701], ["O", 0.5415, 0.2181, 0.8533], ["O", 0.9084, 0.7543, 0.3092], ["H", 0.7729, 0.1843, 0.2262], ["H", 0.6292, 0.079, 0.208], ["H", 0.9327, 0.0332, 0.2207], ["H", 0.0537, 0.5703, 0.2556], ["H", 0.4392, 0.4487, 0.8868], ["H", 0.6438, 0.7505, 0.8785], ["H", 0.1807, 0.7989, 0.9114], ["H", 0.5793, 0.2602, 0.8861]]}, "definitions": "The barrier for holes is the channel's valence edge less the insulator's, and that for electrons is the insulator's conduction edge less the channel's. By our own rule, the glass's valence edge passes over one filled level for every 20 anions, which in oxides usually puts it 0.2 to 0.7 eV under the highest, and with nitrogen can put it further. Its conduction edge passes over up to as many empty levels that are spread over fewer than ten atoms.", "run_times": ["r²SCAN and HSE06 on the channel in our DFT code, 2 runs (3 to 12 atoms): 24 to 45 s each on 16 vCPUs (AMD EPYC, Intel Xeon).", "melt, quench and vibrations of the glass with PET-MAD, 6 runs (96 atoms): 793 to 2,011 s each on 4 vCPUs (AMD EPYC, Intel Xeon).", "r²SCAN relaxation of the glass in our DFT code, 6 runs (96 atoms): 142 to 574 s each on 16 vCPUs (AMD EPYC, Intel Xeon).", "levels of the glass in our DFT code, once with HSE06 and twice with dielectric-dependent PBE0, 6 runs (96 atoms): 222 to 411 s each on 16 vCPUs (AMD EPYC, Intel Xeon).", "melt and quench of the film with PET-MAD, 16 runs (127 atoms): 1,519 to 6,025 s each on 4 vCPUs (AMD EPYC).", "relaxation of the sheet on the film with PET-MAD and D3, 16 runs (163 atoms): 320 to 909 s each on 4 vCPUs (AMD EPYC).", "r²SCAN+rVV10 relaxation of the stack in our DFT code, 16 runs (163 atoms): 74 to 170 s each on 16 vCPUs (AMD EPYC, Intel Xeon)."]}